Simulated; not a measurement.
{"formula": "CoIr2", "space_group": "Immm", "property": "Mössbauer parameters", "of": {"nucleus": "193Ir"}, "method": {"name": "r²SCAN", "program": "dft", "known_error": "These runs use the DFT code's usual PAW data, as the ground state did."}, "notes": ["The hyperfine field rests on the calculated magnetic order, leaves out its orbital and dipolar parts, which can be as large, and isn't given as a value. It has hardly been tested at this nucleus, and may be several times off.", "Spin–orbit coupling is left out, which can move the gradients at and beside Ir. In our tests it moved some heavy elements' by next to nothing, and Bi's in Bi₂Se₃ by over half.", "The gradients are those of the magnetic state, whose order, uneven filling of the orbitals or slight distortion can give a site a gradient or an asymmetry that the structure's symmetry forbids.", "The remaining notes are on the crystal's structure and ground state.", "r²SCAN puts the magnetic metals Cr, Fe and Co too low in energy beside many of their compounds, so one that has been made can seem unstable, most of all where that element is among its competing phases.", "r²SCAN can give a metal moments that are too large, or that the real one lacks, and can choose the wrong order."], "caution": "The crystal's structure or ground state is in some doubt; see the notes after the results.", "values": {"sites": {"Ir": {"isomer_shift_mm_per_s": 0.56, "quadrupole_splitting_mm_per_s": -0.69, "Vzz_1e21_V_per_m2": -4.07, "asymmetry": 0.8, "Vzz_axis": "along a (towards a neighbouring Ir)", "contact_hyperfine_field_T": null}}}, "structure": {"cell": {"a": 2.68, "b": 3.721, "c": 7.92}, "sites": [["Co", "2a", 0, 0, 0], ["Ir", "4i", 0, 0, 0.3352]], "relaxed_in": "r²SCAN", "starting_structure": "a calculated one from the Alexandria database"}, "ground_state": {"method": "r²SCAN", "program": "dft", "energy_above_hull_meV_per_atom": 47, "magnetic_order": "ferromagnetic", "kind_of_order_is_decided_in_this_method": false}, "notes_on_the_results": {"notes": ["The parameters are for atoms at rest. Velocities are for the γ ray of 73 keV. The splitting has the sign of eQVzz, for the ground level's tabulated quadrupole moment Q of +751 mb (Stone, IAEA, INDC(NDS)-0833, 2021).", "At Ir the calculation gives a contact hyperfine field of −49.4 T, counted as positive along the crystal's net spin moment.", "By Löwdin's projections in the DFT code, Ir's d orbitals hold 7.91 electrons, and dxy + dx²−y² − (dxz + dyz)/2 − dz² is +0.01, with z along the axis of Vzz. These counts move charge from anions to cations, so they compare only between sites with like neighbours, and to about 0.03 electron. A positive imbalance makes Vzz more positive, but uneven p orbitals, which aren't counted, often outweigh it.", "The isomer shift is against Ir metal, from the density at the nucleus by a straight line that is fitted to the measured shifts of 7 sites. So few sites make the known error itself unsure, and five of them are complex ions, which we calculated in salts of our own choice.", "The remaining notes are on the crystal's structure and ground state.", "The magnetic order is undecided, since the lowest states are too close to rank with confidence."]}, "run_times": {"this_property": ["r²SCAN single point with electric field gradients (3 atoms, 24,696 k-points, spin-polarised): 75 s on 16 vCPUs (Intel Xeon).", "r²SCAN single point with electric field gradients on a coarser k-mesh as a check (3 atoms, 10,240 k-points, spin-polarised): 2.5 min on 4 vCPUs (Intel Xeon).", "r²SCAN single point (3 atoms, 5,184 k-points, spin-polarised): 90 s on 4 vCPUs (AMD EPYC).", "Together these used 36 vCPU-minutes."]}}